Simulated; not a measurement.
{"formula": "Cs3VBr6", "space_group": "R-3c", "property": "electric field gradients and quadrupole couplings", "method": {"name": "r²SCAN+U+rVV10 (U = 1 eV on V)", "program": "dft", "known_error": "In our tests on 74 crystals, none a known magnet or with a U, 83 quadrupole couplings lay typically 10% from the measured ones, but small ones can be far off, and in four salts with nearly degenerate d orbitals Fe's Mössbauer splittings were mostly 1.6 to 3 times too large."}, "notes": ["The gradients are for atoms at rest. Vzz is the tensor's principal value of largest size. A coupling is the size of eQVzz/h, for the isotope's tabulated quadrupole moment Q (Stone, IAEA, INDC(NDS)-0833, 2021).", "The gradients are those of the magnetic state, whose order, uneven filling of the orbitals or slight distortion can give a site a gradient or an asymmetry that the structure's symmetry forbids. Where it makes a site's atoms differ, the largest is given. An NQR line leaves out the hyperfine field of that order, which would split it.", "The remaining notes are on the crystal's structure and ground state.", "In our tests on five chlorides and bromides, the gap in r²SCAN with a U was up to 1.5 eV too narrow.", "r²SCAN+U+rVV10 can choose the wrong magnetic order, or give one to a crystal that really has none."], "caution": "The crystal's structure or ground state is in some doubt; see the notes after the results.", "values": {"sites": {"Cs": {"Vzz_1e21_V_per_m2": -5.48, "asymmetry": 0.46, "isotope": "133Cs", "quadrupole_coupling_size_MHz": 0.455, "highest_NQR_line_MHz": 0.095}, "V": {"Vzz_1e21_V_per_m2": 7.11, "asymmetry": 0.0, "isotope": "51V", "quadrupole_coupling_size_MHz": 8.94, "highest_NQR_line_MHz": 1.92}, "Br": {"Vzz_1e21_V_per_m2": 20.8, "asymmetry": 0.05, "Vzz_axis": "towards a neighbouring V", "isotope": "79Br", "quadrupole_coupling_size_MHz": 155, "highest_NQR_line_MHz": 77.7}}}, "structure": {"cell": {"a": 13.136, "c": 16.149}, "sites": [["Cs", "18e", 0.356, 0, 0.25], ["V", "6b", 0, 0, 0], ["Br", "36f", 0.0137, 0.1653, 0.4068]], "relaxed_in": "r²SCAN+U+rVV10 (U = 1 eV on V)", "starting_structure": "a calculated one from the Alexandria database"}, "ground_state": {"method": "r²SCAN+U+rVV10", "program": "dft", "energy_above_hull_meV_per_atom": 40, "magnetic_order": "ferromagnetic", "kind_of_order_is_decided_in_this_method": false}, "notes_on_the_results": {"notes": ["Among the atoms of Br, Vzz lies along 6 different directions.", "By Löwdin's projections, Br's p orbital along the axis of Vzz holds 1.70 electrons, and the two across it 1.86 each on average. These counts move charge from anions to cations, so they compare only between sites with like neighbours, and to about 0.03 electron. In our tests an imbalance of under 0.2 electron followed the gradient poorly.", "The remaining notes are on the crystal's structure and ground state.", "The magnetic order is undecided, since the lowest states are too close to rank with confidence. The spins lie 8.0 Å or more apart and hardly couple, so they would be paramagnetic at all but the lowest temperatures.", "The electrons with a U may settle in several states, and this is the lowest that a search found in this cell."]}, "run_times": {"this_property": ["r²SCAN+U+rVV10 single point with electric field gradients (20 atoms, 4×4×4 k-mesh, spin-polarised): 33 s on 16 vCPUs (AMD EPYC).", "r²SCAN+U+rVV10 single point (20 atoms, 4×4×4 k-mesh, spin-polarised): 42 s on 16 vCPUs (AMD EPYC).", "Together these used 20 vCPU-minutes."]}}